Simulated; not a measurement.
{"subject": "Diffusion of one Co adatom on Si(111), with one F on each top Si atom", "series": ["Adatoms on Si(111), with one F on each top Si atom, in which the adatom changes"], "substrate": "The cell has F₉H₉Si₅₄ and one adatom, in 11.53 × 11.53 Å at 120°, and is 25.6 Å high. The slab was cut from the bulk crystal, with 3 bilayers and an H-capped back. The lowest bilayer and its H are held. Its lattice constants are r²SCAN+rVV10's. The full, ordered layer is an idealised ending. The clean slab was relaxed in each semilocal method, also from one random shake, which found nothing lower by over 0.02 eV.", "method": {"r²SCAN+rVV10": "Plane-wave PAW in the DFT code, with a cutoff of 570 eV (the middle of a smooth one), 2 × 2 k-points centred on Γ, Gaussian smearing of 0.01 eV extrapolated to zero, and a dipole correction. Spin is collinear, with a free moment. Each site and saddle is converged to 0.03 eV/Å on DFT's own forces, and each saddle's DFT curvature along its path is negative or nearly zero, unless a doubt says otherwise. Forces had an SCF tolerance of 1e-6 eV an atom, which is looser than the default. Each energy had the default, and the program's search for lower electronic states.", "rev-vdW-DF2": "Converged in the same way in the same cell, with a cutoff of 510 eV. Its points began at r²SCAN+rVV10's, and it had no search of its own for other sites or paths.", "PBEsol": "Converged in the same way in the same cell, with a cutoff of 510 eV. r²SCAN+rVV10's points didn't give its barriers, so it had a search of its own, from those paths.", "HSE06+D3(BJ)": "Single points on r²SCAN+rVV10's structures, at 510 eV, with the search for lower electronic states. D3 has its published weights, under which its coefficients can jump along a path, so the barriers are HSE06's without it. Only each route's highest saddle was repeated.", "search": "The learned potential PET-OMat-S v1.0.0, corrected to this case's 52 r²SCAN+rVV10 points, proposed the structures. From 8 unlike places it found 4 sites and traced 5 paths between sites. Exchange with the surface's atoms isn't covered. Every energy here is DFT's, but which sites a saddle joins, and the stability of each point in other directions, rest on that corrected potential. Two uncorrected potentials also relaxed starts on and between the surface's caps. DFT tried 2 proposals of theirs, which gave no site under the lowest until then. Routes that stop at a minimum beneath the surface weren't sought.", "left_out": "The energies have no zero-point or thermal part, and no spin–orbit coupling. The cell is neutral, and the surface has no defects but those named."}, "known_errors": ["Against 87 measured barriers on flat faces, mostly of metals, r²SCAN+rVV10's median error is 26% (0.08 eV), more often too high than too low, which misses our mark of 20%. Between cases that share an adatom or a substrate and differ by over 0.1 eV, it has the right order in 169 of 186 pairs, with a mean error of 47% of the mean difference. The measurements have errors too, and those of different laboratories sometimes differ severalfold. Only 9 of them aren't on metals (Ge(001), Si(001), TiO2(110), graphene), and there the median error is 31% (0.09 eV), or 26% in PBEsol.", "Against 26 measured adsorption energies of metal atoms, nearly all on metals, r²SCAN+rVV10's median error is 26% (0.53 eV; always guessing the measured median gives 15%), and it binds too strongly in 21. That misses our mark of 10%.", "A harder search from other starts, begun on another potential, was made for 19 random cases of this sort (4 slower ones, on the less symmetric faces above all, had not ended, and may do worse). It changed 1 of 18 barriers by over 0.03 eV (+0.12 eV), and 3 more had a value in only one of the searches. Rearranged structures are only met by chance, and it met one over 0.1 eV below the usual search's lowest in 4 of those cases. In one its lowest site was 0.1 eV (3%) lower.", "Thicker or wider slabs of this sort weren't tried with an adatom."], "meanings": "An adsorption energy is from the clean slab and the free atom, and is negative where the atom binds. A barrier for hopping is the highest saddle on the lowest route that was found from the adatom's lowest site to a copy of it, less that site's energy. A structure counts as rearranged, and not as a site, if an atom of the slab has left its place, or if the adatom lies over 2 Å below where it would touch the slab from above (by covalent radii). The capping F isn't counted in that height, so a site may lie between the caps or under them. At a site no such F has come off the slab.", "doubts": ["Some of these results are doubtful; see the notes after them."], "energies_eV": {"adsorption energy": {"r²SCAN+rVV10": -3.278, "rev-vdW-DF2": -3.785, "PBEsol": -4.791, "HSE06+D3(BJ)": -1.99}, "adsorption energy in the rearranged structure": {"r²SCAN+rVV10": -3.33}}, "not_found": ["The barrier for hopping in the easiest direction isn't given in r²SCAN+rVV10, rev-vdW-DF2 and HSE06, as r²SCAN+rVV10's lowest route climbs out of the top bilayer, in which the atom lies. That route's top lies 1.79, 2.32 and 1.04 eV above the site.", "The barrier for hopping in the easiest direction isn't given in PBEsol, as it probably missed a lower route beneath the surface."], "agreement_between_methods": ["The adsorption energy spans 2.801 eV among these 4 methods, or 81% of their mean size.", "They agree on the sign of each energy that more than one of them gives."], "sites_and_saddles_in_r²SCAN+rVV10": {"lowest site": {"nearest_neighbours_A": "1 Si at 2.26, 1 Si at 2.27, 1 Si at 2.29, 2 Si at 2.30, 1 Si at 2.35", "height_over_the_clean_slab's_outermost_atom_A": -2.21, "most_displaced_atom_of_the_slab": "F, by 0.19 Å", "adatom's_Bader_charge_e": -0.29, "adatom's_Hirshfeld_moment_muB": 0.57, "cell's_moment_muB": 1.0, "highest_filled_and_lowest_empty_level_at_the_sampled_k_points_from_the_vacuum_eV": {"HSE06+D3(BJ)": [-6.55, -5.68]}, "atoms_around_the_adatom_A": "Co 0.00 0.00 0.00; Si -1.94 -1.16 -0.16; Si 1.94 -1.16 -0.16; Si 0.00 2.28 -0.16; Si 1.89 1.11 0.69; Si -1.90 1.11 0.69; Si 0.00 -2.25 0.69; Si 0.00 -0.02 -3.28; F 2.07 1.18 2.28; F -2.07 1.18 2.28; F 0.00 -2.41 2.28; Si 0.00 2.21 -2.51; Si 1.93 -1.14 -2.52; Si -1.93 -1.14 -2.52"}, "saddle of the hop, whose barrier isn't given": {"nearest_neighbours_A": "1 F at 2.06, 1 F at 2.16, 1 F at 2.17, 1 Si at 2.37, 1 Si at 2.49", "height_over_the_clean_slab's_outermost_atom_A": -0.11, "most_displaced_atom_of_the_slab": "F, by 0.30 Å", "adatom's_Hirshfeld_moment_muB": 1.82, "cell's_moment_muB": 1.0, "highest_filled_and_lowest_empty_level_at_the_sampled_k_points_from_the_vacuum_eV": {"HSE06+D3(BJ)": [-4.61, -4.5]}, "adatom's_rough_share_of_the_motion_along_the_path": 0.57, "atoms_around_the_adatom_A": "Co 0.00 0.00 0.00; F 1.78 -1.02 0.11; F -2.05 -0.71 0.05; F -0.41 2.13 0.05; Si -0.30 0.17 -2.35; Si 1.66 -0.96 -1.60; Si -0.35 2.38 -1.61; Si -2.23 -0.89 -1.61"}, "rearranged structure": {"energy_over_the_lowest_site_eV": -0.053, "place": "beneath the surface", "nearest_neighbours_A": "2 Si at 2.30, 1 Si at 2.40, 1 Si at 2.44, 1 Si at 2.59, 1 Si at 2.63, 1 Si at 2.64, 2 Si at 2.75", "height_over_the_clean_slab's_outermost_atom_A": -4.21, "most_displaced_atom_of_the_slab": "Si, by 0.16 Å", "adatom's_Hirshfeld_moment_muB": 0.97, "cell's_moment_muB": 1.0, "highest_filled_and_lowest_empty_level_at_the_sampled_k_points_from_the_vacuum_eV": {"r²SCAN+rVV10": [-6.32, -5.78]}, "atoms_around_the_adatom_A": "Co 0.00 0.00 0.00; Si 1.85 1.23 -0.58; Si -0.13 -2.22 -0.58; Si -2.05 1.18 -0.41; Si 1.79 -1.03 -1.30; Si -0.23 0.13 2.58; Si -0.13 2.29 -1.29; Si -2.05 -1.04 -1.29; Si -0.20 -2.08 1.78; Si 1.70 1.21 1.78; Si -2.16 1.25 1.96; Si 1.78 -1.03 -3.64; F -0.08 0.05 4.18"}}, "in_the_other_searches": {"PBEsol": {"lowest site": {"nearest_neighbours_A": "2 Si at 2.27, 1 Si at 2.28, 2 Si at 2.31, 1 Si at 2.34", "size_of_the_adatom's_moment_muB": 0.38}, "saddle of the easiest hop": {"nearest_neighbours_A": "1 Si at 2.12, 1 Si at 2.16, 1 Si at 2.22, 1 Si at 2.33, 1 Si at 2.49", "size_of_the_adatom's_moment_muB": 0.0}}}, "clean_surface": {"band_edges_on_a_Γ_centred_3x3_mesh_from_the_vacuum_eV": {"r²SCAN+rVV10": [-6.69, -5.53], "HSE06+D3(BJ)": [-7.07, -5.48]}, "the_same_at_the_k_points_of_the_adatom's_runs,_which_can_miss_the_edges": {"r²SCAN+rVV10": [-6.69, -5.53], "HSE06+D3(BJ)": [-7.07, -5.47]}}, "free_atom": {"moment_muB": {"r²SCAN+rVV10": 3.0, "rev-vdW-DF2": 3.0, "PBEsol": 3.0, "HSE06+D3(BJ)": 3.0}}, "notes_on_the_results": {"doubts": ["The search met a structure in which the atom has gone beneath the surface, or displaced or reacted with its atoms, and which is 0.05 eV lower in r²SCAN+rVV10. So any barriers are those of a metastable adatom, and the barrier to that structure, which wasn't calculated, may be lower.", "In r²SCAN+rVV10 a path between sites that is lower than the hop leads down into a rearranged structure, on the corrected potential. It wasn't counted as a hop, so the atom may well sink or react before it hops, and no rates are given.", "At the lowest site the atom lies within the top layers, with six or more of their atoms around it, so it is no ordinary adatom.", "In r²SCAN+rVV10 the lowest site and saddle of the hop have partly filled or nearly touching levels, so the energy and moment there may depend on the cell and the k-mesh, and no polaron was sought.", "For the saddle of the hop, the program warned in HSE06+D3(BJ) that the gap may close between the k-points."]}, "run_times": ["r²SCAN+rVV10 relaxation of a clean slab (72 atoms): 74 s on 16 vCPUs (AMD EPYC).", "search for sites and paths on the learned potential PET-OMat-S v1.0.0 (73 atoms): 181 s on 8 vCPUs (AMD EPYC).", "r²SCAN+rVV10 single points that steer the search in the DFT code, 12 runs (73 atoms): 104 to 567 s each on 16 vCPUs (AMD EPYC, AMD EPYC 9755, Intel Xeon).", "search for sites and paths on the learned potential PET-OMat-S v1.0.0, corrected to the DFT points so far, 3 runs (73 atoms): 228 to 620 s each on 8 vCPUs (AMD EPYC, Intel Xeon).", "r²SCAN+rVV10 points that settle a minimum, and its search for lower states, in the DFT code, 3 runs (73 atoms): 362 to 500 s each on 16 vCPUs (AMD EPYC, Intel Xeon).", "r²SCAN+rVV10 points that settle a saddle, and its search for lower states, in the DFT code, 3 runs (73 atoms): 563 to 721 s each on 16 vCPUs (AMD EPYC, AMD EPYC 9755, Intel Xeon 6975P-C).", "search for sites between the caps, on the learned potential PET-OMat-S v1.0.0 (73 atoms): 49 s on 16 vCPUs (AMD EPYC).", "search for sites between the caps, on the learned potential PET-MAD-S v1.6.0 (73 atoms): 58 s on 16 vCPUs (AMD EPYC).", "r²SCAN+rVV10 single point of a clean slab, with the search for lower states, in the DFT code (72 atoms): 52 s on 16 vCPUs (AMD EPYC).", "r²SCAN+rVV10 states of a free atom in the DFT code (1 atoms): 275 s on 8 vCPUs (AMD EPYC).", "r²SCAN+rVV10 single point of a clean slab, for its band edges, in the DFT code (72 atoms): 9 s on one H200.", "r²SCAN+rVV10 single points for the adatom's vibrations in the DFT code, 2 runs (73 atoms): 513 to 628 s each on 16 vCPUs (Intel Xeon).", "rev-vdW-DF2 relaxation of a clean slab, 2 runs (72 atoms): 16 to 64 s each on 16 vCPUs (AMD EPYC).", "rev-vdW-DF2 single point of a clean slab, with the search for lower states, in the DFT code (72 atoms): 41 s on 16 vCPUs (AMD EPYC).", "rev-vdW-DF2 states of a free atom in the DFT code (1 atoms): 67 s on 8 vCPUs (AMD EPYC).", "rev-vdW-DF2 points that settle a minimum, and its search for lower states, in the DFT code (73 atoms): 1,313 s on 16 vCPUs (Intel Xeon).", "rev-vdW-DF2 points that settle a saddle, and its search for lower states, in the DFT code, 3 runs (73 atoms): 237 to 385 s each on 16 vCPUs (AMD EPYC, Intel Xeon).", "PBEsol relaxation of a clean slab, 2 runs (72 atoms): 12 to 57 s each on 16 vCPUs (AMD EPYC).", "PBEsol single point of a clean slab, with the search for lower states, in the DFT code (72 atoms): 44 s on 16 vCPUs (AMD EPYC).", "PBEsol states of a free atom in the DFT code (1 atoms): 52 s on 8 vCPUs (AMD EPYC).", "PBEsol points that settle a minimum, and its search for lower states, in the DFT code, 3 runs (73 atoms): 198 to 759 s each on 16 vCPUs (Intel Xeon).", "PBEsol points that settle a saddle, and its search for lower states, in the DFT code, 4 runs (73 atoms): 278 to 654 s each on 16 vCPUs (AMD EPYC, AMD EPYC 9755, Intel Xeon).", "search for sites and paths on the learned potential PET-MAD-S v1.6.0, corrected to the DFT points so far, 4 runs (73 atoms): 284 to 1,090 s each on 8 vCPUs (AMD EPYC).", "PBEsol single points that steer the search in the DFT code, 3 runs (73 atoms): 43 to 307 s each on 16 vCPUs (AMD EPYC, Intel Xeon, Intel Xeon 6975P-C).", "HSE06+D3(BJ) single point of a clean slab, with the search for lower states, in the DFT code (72 atoms): 25 s on one H200.", "HSE06+D3(BJ) states of a free atom in the DFT code (1 atoms): 136 s on 8 vCPUs (AMD EPYC).", "HSE06+D3(BJ) single point of a clean slab, for its band edges, in the DFT code (72 atoms): 13 s on one H200.", "HSE06+D3(BJ) single points, with the search for lower states, in the DFT code (73 atoms): 78 s on one H100."]}